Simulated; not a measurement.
{"formula": "Li3Y2AcS6", "space_group": "C2/m", "property": "orbital make-up of the electronic states", "method": {"name": "r²SCAN, with Löwdin's projections of the states", "program": "our DFT code", "known_error": "In our tests on 61 crystals, our DFT code and VASP agreed within 0.05 eV on a centre and 1 point on a share nine times in ten, but another choice of orbitals often changes a share by 10 to 60% of itself, and typically moves a centre by 0.1 eV, or by 0.3 for an early metal's d and 0.7 for a metal's p."}, "notes": ["Our DFT code projects the states on free atoms' orbitals, made orthogonal by Löwdin's method, and our own script averages over energy, so counts and shares are approximate.", "A shell's centre is the mean energy of the middle 80% of its filled states, over all its element's atoms, and its marks are the means around their 10% and 90% points. Its count includes its share of the bonds, so a formally empty shell has one too.", "The shares of the highest filled and the lowest empty state are means over any states that are degenerate with them. Those within 0.3 eV can differ, since a flatter band nearby can outweigh that state.", "The rest of the states lies in shells that aren't named, such as most elements' outer s, or in no orbital, as between the atoms. Most metals' empty p shells aren't projected on, so their neighbours' counts and shares take in part of that weight.", "The d shells of Y and Ac are wide enough to take in part of the neighbours' states, so their weight in the filled states can be too high.", "The f shell of Ac is empty in the free atom, so its count is mixed in from other states, and its weight in the filled states depends much on the projection.", "The values leave out spin–orbit coupling.", "The remaining notes are on the crystal's structure and ground state.", "The gap in r²SCAN is typically 20 to 30% too narrow, by our tests."], "values": {"filled_shells": {"Y 4d": {"electrons_per_atom": 1.7, "centre_eV": null, "lower_mark_eV": null, "upper_mark_eV": -1.0}, "Ac 6d": {"electrons_per_atom": 1.8, "centre_eV": null, "lower_mark_eV": null, "upper_mark_eV": -1.1}, "Ac 5f": {"electrons_per_atom": 0.5, "centre_eV": -2.51, "lower_mark_eV": -10.9, "upper_mark_eV": -0.5}, "S 3p": {"electrons_per_atom": 4.9, "centre_eV": -1.6, "lower_mark_eV": -2.8, "upper_mark_eV": -0.6}}, "shares_within_0.3_eV_of_the_valence_band_top_percent": {"S 3p": 94, "Ac 5f": 2, "Y 4d": 1, "Ac 6d": 1, "the rest": 2}, "shares_within_0.3_eV_of_the_conduction_band_bottom_percent": {"Y 4d": 52, "Ac 6d": 28, "S 3p": 10, "Ac 5f": 1, "the rest": 9}, "shares_of_the_highest_filled_state_percent": {"S 3p": 95, "Ac 5f": 2, "the rest": 2}, "shares_of_the_lowest_empty_state_percent": {"Y 4d": 53, "Ac 6d": 30, "S 3p": 8, "the rest": 9}}, "structure": {"cell": {"a": 6.991, "b": 12.24, "c": 6.593, "beta": 109.28}, "sites": [["Li", "2a", 0, 0, 0], ["Li", "4g", 0, 0.3132, 0], ["Y", "4h", 0, 0.1655, 0.5], ["Ac", "2d", 0, 0.5, 0.5], ["S", "4i", 0.2226, 0, 0.7529], ["S", "8j", 0.2452, 0.1775, 0.2496]], "relaxed_in": "r²SCAN", "starting_structure": "a calculated one from the Alexandria database"}, "ground_state": {"method": "r²SCAN", "program": "our DFT code", "energy_above_hull_meV_per_atom": 53, "magnetic_order": "none"}, "notes_on_the_results": {"notes": ["Part of Y 4d lies far down, among the s bands, which pull its lower mark down to −11.2 eV, and can pull its centre too, which comes out at −2.97 eV, so neither is given as a value.", "Part of Ac 6d lies far down, among the s bands, which pull its lower mark down to −11.4 eV, and can pull its centre too, which comes out at −3.57 eV, so neither is given as a value.", "Energies are from the valence-band top, and states are counted down to −12 eV, or −17 for Y 4d, Ac 6d and S 3p. A shell may have gaps between its marks, so its centre is a mean and needn't be a level. Weight in a distant band can pull a mark far out, and the centre too."]}, "run_times": {"this_property": ["Our DFT code, r²SCAN single point with density of states (12 atoms, 100 k-points, 900-point k-mesh for the density of states): 35 s on 16 vCPUs (Intel Xeon)."]}}